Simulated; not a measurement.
{"formula": "NaBaBi", "space_group": "P-62m", "property": "Seebeck coefficient against doping and temperature", "of": {"carriers": "holes"}, "method": {"name": "Boltzmann equation at a constant relaxation time, on r²SCAN's bands with spin–orbit coupling and without rVV10", "program": "The DFT code and BoltzTraP2 26.3.1", "known_error": "In our tests on 18 doped crystals with gaps under 1 eV in r²SCAN, it missed 76 measured coefficients by 24 μV/K in the median, and nine in ten by under 100."}, "notes": ["BoltzTraP2 interpolated the bands from 73 k-points that symmetry leaves distinct, and misses further points near the edges by about 2 meV.", "The undoped values hang on the gap, and the coefficient above all on the assumption that electrons and holes have the same relaxation time. At 300 and 600 K they hold only for a perfect crystal, since a real one's defects can outnumber so few carriers. At 300 K the coefficient can be tens of μV/K off, since the sums count no state over 18 kT from the Fermi level.", "Each mass is that of one parabolic band with as many holes and the same conductivity or Seebeck coefficient. Those are of the holes alone, and count the undoped crystal's own among them.", "The values without an axis are for grains of all orientations side by side.", "While one sign of carrier conducts, the coefficient depends on how the relaxation time changes with energy, and not on its length. The second set of values has scattering in proportion to the density of states, which in doped crystals missed measurements by more, nearly always falling short, and sometimes had the wrong sign.", "Doping only moves the Fermi level in the static crystal's bands, which is crude at 10²¹ per cm³. Phonon drag and polarons are left out, and whether the crystal can be so doped or so heated isn't calculated.", "The remaining notes are on the crystal's structure and ground state.", "The ground state's two gaps alone don't show whether spin–orbit coupling has inverted the bands.", "Without spin–orbit coupling, the gap in r²SCAN+rVV10 of a compound of Pb, Bi or Po can be far wider than the real one, as it is in PbTe and Bi₂Te₃.", "With spin–orbit coupling a gap in r²SCAN+rVV10 is usually too narrow, unless the bands are inverted, so it needn't be nearer the real one than the gap without."], "caution": "Some of these results are doubtful; see the notes after them.", "structure": {"cell": {"a": 8.6, "c": 5.125}, "sites": [["Na", "3f", 0.2404, 0, 0], ["Ba", "3g", 0.5811, 0, 0.5], ["Bi", "1b", 0, 0, 0.5], ["Bi", "2c", "1/3", "2/3", 0]], "relaxed_in": "r²SCAN+rVV10", "starting_structure": "a measured one from the Crystallography Open Database"}, "values": {"net_doping_per_cm3": [1e+18, 1e+19, 1e+20, 1e+21], "seebeck_coefficient_microvolt_per_K": {"300 K": [357, 184, 82, 33], "600 K": [499, 320, 168, 63], "900 K": [-5, 380, 231, 92]}, "seebeck_coefficient_with_scattering_by_density_of_states_microvolt_per_K": {"300 K": [254, 88, -3, 17], "600 K": [336, 196, 43, 11], "900 K": [-265, 165, 100, 12]}, "seebeck_coefficient_by_axis_microvolt_per_K": {"a": {"300 K": [357, 191, 98, 22], "600 K": [499, 333, 178, 52], "900 K": [-148, 362, 232, 79]}, "c": {"300 K": [357, 182, 75, 38], "600 K": [500, 314, 164, 69], "900 K": [116, 389, 230, 98]}}, "conductivity_over_relaxation_time_1e18_per_ohm_m_s": {"300 K": [0.086, 0.74, 4.3, 20], "600 K": [0.049, 0.46, 3.5, 18], "900 K": [0.1, 0.32, 2.7, 16]}, "conductivity_over_relaxation_time_by_axis_1e18_per_ohm_m_s": {"a": {"300 K": [0.036, 0.3, 2.0, 9.6], "600 K": [0.022, 0.21, 1.7, 8.6], "900 K": [0.07, 0.15, 1.3, 7.5]}, "c": {"300 K": [0.19, 1.6, 8.9, 40], "600 K": [0.1, 0.96, 7.1, 36], "900 K": [0.17, 0.65, 5.4, 33]}}, "undoped_seebeck_coefficient_microvolt_per_K": {"300 K": -409, "600 K": -262, "900 K": -212}, "undoped_seebeck_coefficient_with_scattering_by_density_of_states_microvolt_per_K": {"300 K": -816, "600 K": -436, "900 K": -290}, "undoped_seebeck_coefficient_by_axis_microvolt_per_K": {"a": {"300 K": -765, "600 K": -411, "900 K": -294}, "c": {"300 K": 183, "600 K": -50, "900 K": -123}}, "undoped_conductivity_over_relaxation_time_1e18_per_ohm_m_s": {"300 K": 1.6e-05, "600 K": 0.0098, "900 K": 0.12}, "undoped_conductivity_over_relaxation_time_by_axis_1e18_per_ohm_m_s": {"a": {"300 K": 1.5e-05, "600 K": 0.0086, "900 K": 0.091}, "c": {"300 K": 1.8e-05, "600 K": 0.012, "900 K": 0.17}}, "undoped_carriers_of_each_sign_per_cm3": {"300 K": 51000000000000.0, "600 K": 5.2e+16, "900 K": 9.4e+17}, "fermi_level_below_the_valence_band_top_eV": {"300 K": [-0.04, 0.03, 0.14, 0.31], "600 K": [-0.17, -0.04, 0.1, 0.3], "900 K": [-0.3, -0.16, 0.03, 0.28]}, "conductivity_mass_in_electron_masses": {"300 K": [0.33, 0.38, 0.65, 1.4], "600 K": [0.59, 0.61, 0.81, 1.6], "900 K": [0.91, 0.92, 1.1, 1.8]}, "seebeck_mass_in_electron_masses": {"300 K": [0.34, 0.39, 0.62, 1.1], "600 K": [0.57, 0.6, 0.78, 1.1], "900 K": [0.8, 0.81, 0.9, 1.1]}, "highest_power_factor_over_relaxation_time_1e10_W_per_m_K2_s": {"300 K": 4.9, "600 K": 11, "900 K": 17}, "doping_at_that_power_factor_per_cm3": {"300 K": 4e+20, "600 K": 3e+20, "900 K": 4e+20}, "seebeck_coefficient_at_that_power_factor_microvolt_per_K": {"300 K": 67, "600 K": 116, "900 K": 152}, "with_a_coefficient_of_at_least_100_microvolt_per_K": {"highest_power_factor_over_relaxation_time_1e10_W_per_m_K2_s": {"300 K": 2.8}, "doping_at_that_power_factor_per_cm3": {"300 K": 5e+19}, "seebeck_coefficient_at_that_power_factor_microvolt_per_K": {"300 K": 101}}, "gap_of_these_bands_eV": 0.55}, "ground_state": {"method": "r²SCAN+rVV10", "program": "dft", "energy_above_hull_meV_per_atom": 0, "magnetic_order": "none"}, "notes_on_the_results": {"notes": ["The undoped crystal's own electrons and holes change the coefficient by 10 μV/K or more up to 10¹⁸ per cm³ at 600 K and up to 10¹⁹ at 900 K, and the second set's often at heavier doping and lower temperature too. Those values, of which some even have their sign reversed, hang on the gap, and on giving electrons and holes the same relaxation time. r²SCAN usually makes a gap too narrow. HSE06 gives these bands a gap of 0.47 eV.", "The bands have a gap of 0.55 eV, against a gap of 0.92 eV without spin–orbit coupling.", "Within 0.3 eV of their top, the valence bands have maxima at Γ (one valley) and at Γ (one valley, 0.18 eV lower).", "The highest power factor is sought among the dopings of 10¹⁷ to 10²¹ per cm³ that give the coefficient the carriers' own sign, and leave the Fermi level within 0.5 eV of the gap. At 300 K its coefficient is under 100 μV/K in size, so the carriers' own conduction of heat would leave a poor thermoelectric."]}, "run_times": {"this_property": ["r²SCAN single point, 2 runs (9 atoms): 10 s (45 k-points) and 18 s (200 k-points) on 4 vCPUs (AMD EPYC).", "r²SCAN single point with band energies (9 atoms, 96 k-points, bands at 72 k-points): 14 s on 16 vCPUs (AMD EPYC).", "r²SCAN single point with band energies (9 atoms, 96 k-points, bands at 3 k-points): 15 s on 4 vCPUs (AMD EPYC).", "r²SCAN+SOC single point with band energies, 4 runs (9 atoms, 96 k-points): from 12 s (bands at 10 k-points) to 44 s (bands at 18 k-points) on 16 vCPUs, summing to 1.8 min.", "BoltzTraP2, band interpolation and Boltzmann transport (9 atoms, 16 bands, 73 irreducible k-points): 15 s on 4 vCPUs (AMD EPYC).", "BoltzTraP2, band interpolation and search for valleys (9 atoms, 16 bands, 73 irreducible k-points): 8 s on 4 vCPUs (AMD EPYC).", "Together these used 36 vCPU-minutes."]}}